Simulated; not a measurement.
{"property": "adsorption energy", "adsorbate": "HfCp2Cl2", "adsorbate_name": "dichlorobis(cyclopentadienyl)hafnium", "adsorbate_formula": "C10H10Cl2Hf", "surface": "bare TiN(100)", "series": ["Adsorption of compounds of Hf on bare TiN(100), changing the ligands", "Adsorption of HfCp2Cl2 on the metals, nitrides and oxides that meet in selective deposition, changing the surface"], "definition": "The energy of the slab with one adsorbate, less those of the relaxed clean slab and the free adsorbate, so that a negative one means binding. It has no zero-point, thermal or spin–orbit term.", "method": "Plane-wave PAW DFT, with a dipole correction and Gaussian smearing of 0.2 eV, extrapolated to none. r²SCAN+rVV10 relaxed the slabs at a cutoff of 570 eV with a shifted 2×2 mesh, and their energies are single points with a Γ-centred 3×3 mesh. rev-vdW-DF2 and vdW-DF2 each relaxed the lowest structure and its references again, with no search of its own (so a looser form may be lower in it) and with the slab scaled to its own lattice, at 510 eV (570 for vdW-DF2). The free adsorbate is in a box, at Γ with 0.01 eV of smearing, relaxed from a conformer that the learned potential OrbMol chose. The DFT code's cutoffs are the middle of a smooth edge, and its single points have its search for lower electronic states. The slab's runs have no spin.", "slab": "The slab was cut from the bulk crystal, with 4 atomic layers. The lowest 2 are held at the bulk's places. Its cell has 52 Ti and 52 N, and one adsorbate on one side, which is 0.86 per nm².", "search": "The learned potential PET-MAD with D3 and another learned potential proposed poses from 240 starts and 48 further moves. DFT took a few steps in 14 trials, and went on to relax 4. The search was for the whole molecule, and didn't look for its reactions, whose products may lie much lower. A further search with PET-MAD, from 80 more starts, let the molecule's ligands slip on its metal, and DFT's trials include its best whole poses. Starts were put in contact, so a barrier may lie between the gas and a structure here.", "known_errors": "Against 5 measured energies of small molecules on RuO₂, IrO₂ and TiN, r²SCAN+rVV10 failed our check. It missed them by 0.47 eV on average (41% of their mean), mostly binding too strongly. The other methods' errors in the energies were 31% in rev-vdW-DF2, 17% in vdW-DF2 and 36% in RPBE. None of those adsorbates had Cl or Hf. Against the RPA on its own structures, on Cu, Ru, Mo and TiN, r²SCAN+rVV10 bound molecules more strongly by 0.42 eV on average (44%, in 38 cases), and atoms and radicals by 0.45 eV (12%, in 17). rev-vdW-DF2 did so by 21% and 13%. In 70 random cases, two searches that were at least as thorough as this one differed by over 0.05 eV in five (by up to 1.2 eV, or about 50%), and in a sixth only one of them found a minimum with the molecule whole. So a lower structure is missed in a few per cent or more. In 25 cases, 1.3 to 2 times the area moved the energy by 0.02 eV on average (1%), and 0.19 at most. On ten metallic faces two more held layers moved CO's and O's energies by 0.06 eV on average (2%), and by 0.13 at most. ", "doubts": ["Some of these results are doubtful; see the notes after them."], "adsorption_energy_eV": {"r²SCAN+rVV10": -1.25, "rev-vdW-DF2": -1.01, "vdW-DF2": -0.91}, "agreement": "The 3 functionals agree on the sign. They span 0.34 eV, or 27% of r²SCAN+rVV10's value.", "log10_of_the_desorption_rate_per_s": {"about": "Only an estimate, which takes the binding energy for the barrier. Its prefactor of 1e16 per second is assumed, and could be off by two or three powers of ten. Each 0.1 eV of error in the energy is about another, and r²SCAN+rVV10 mostly binds too strongly, so the true rate is probably higher, and may lie outside the range. A reaction may come first.", "150 °C": {"r²SCAN+rVV10": 1, "range_over_the_functionals": [1, 5]}, "300 °C": {"r²SCAN+rVV10": 5, "range_over_the_functionals": [5, 8]}}, "in_r²SCAN+rVV10": {"geometry": {"about": "A bond here is a distance within 0.4 Å of the sum of two covalent radii, or 0.3 Å with H.", "binding": "2 of its Cl are each bonded to 1 Ti of the surface.", "bonds_to_the_surface": {"adsorbate Cl (which had bonds to 1 Hf) to surface Ti (which had 5 N among its neighbours)": {"ang": [2.67, 2.68], "bond_index_ICOBI": [0.24, 0.24]}}, "height_of_its_lowest_Cl_over_the_outermost_N_and_Ti_ang": 2.66, "its_most_changed_bonds_free_and_adsorbed_ang": {"Hf–Cl": [[2.395, 2.476], [2.396, 2.473]], "Hf–C": [[2.494, 2.442], [2.519, 2.469], [2.525, 2.475], [2.506, 2.459]], "C–C": [[1.408, 1.421], [1.408, 1.42], [1.414, 1.42], [1.407, 1.402]]}, "largest_move_in_the_slab_but_for_H_ang": {"Ti": 0.08}, "shortest_distance_to_its_periodic_images_ang": 4.92}, "parts_of_the_energy_eV": {"straining_the_slab": 0.15, "straining_the_adsorbate": 0.15, "between_its_periodic_images_without_the_slab": 0.01, "joining_the_two_in_those_shapes": -1.56}, "rVV10's_term_within_the_whole_eV": -0.64, "bader_charges_e": {"net_on_the_adsorbate's_atoms": -0.44, "at_its_closest_bonds_before_and_after": {"adsorbate Cl (which had bonds to 1 Hf)": [-0.67, -0.73], "surface Ti (which had 5 N among its neighbours)": [1.84, 1.88]}}, "dipole_of_the_free_adsorbate_debye": 4.33, "work_function_clean_and_covered_eV": [2.78, 2.25], "d_band_centre_of_the_clean_site_from_the_fermi_level_eV": {"Ti": 0.83}, "other_relaxed_structures": [{"binding": "Its Hf is bonded to 1 N of the surface; 2 of its Cl are each bonded to 1 Ti of the surface.", "closest_bonds": ["adsorbate Hf (which had bonds to 10 C and 2 Cl) to surface N (which had bonds to 5 Ti), 2.27 Å", "adsorbate Cl (which had bonds to 1 Hf) to surface Ti (which had 5 N among its neighbours), 2.47 Å"], "energy_from_the_same_zero_eV": -1.24}], "structure": {"about": "In Å, from the slab's nearest atom, with z along the outward normal.", "cell_ang": [[10.77, 0.0, 0.0], [0.0, 10.77, 0.0], [0.0, 0.0, 27.0]], "adsorbate": ["Hf -1.17 -0.98 4.28", "C -0.84 -2.01 6.51", "C -0.39 -2.96 5.56", "C 0.74 -2.41 4.91", "C 1.01 -1.14 5.47", "C 0.03 -0.89 6.45", "H -1.69 -2.13 7.16", "H -0.85 -3.91 5.34", "H 1.29 -2.87 4.09", "H 1.80 -0.47 5.18", "H -0.06 0.01 7.05", "C -3.55 -0.70 4.83", "C -2.81 0.20 5.65", "C -2.21 1.18 4.81", "C -2.63 0.91 3.48", "C -3.45 -0.24 3.49", "H -4.11 -1.56 5.17", "H -2.72 0.15 6.72", "H -1.59 2.00 5.12", "H -2.31 1.46 2.61", "H -3.88 -0.73 2.64", "Cl 0.34 0.11 2.65", "Cl -1.69 -2.78 2.66"], "nearest_atoms_of_the_slab": ["Ti 0.00 0.00 0.00", "Ti -1.66 -2.49 0.00", "Ti -2.49 1.66 -0.09", "Ti -4.15 -0.83 -0.09", "N -2.08 -0.41 0.06", "N 2.09 0.42 0.04", "N -1.24 -4.57 0.04", "N -0.42 2.08 0.05", "N -4.56 1.24 0.07", "N -3.75 -2.90 0.05", "N 0.42 -2.08 0.04", "N -2.90 3.73 0.07", "N -6.21 -1.24 0.07", "Ti 1.65 2.48 -0.08", "Ti -3.32 -4.97 -0.08", "Ti 2.48 -1.66 -0.08"]}}, "as_the_other_functionals_relaxed_it": {"rev-vdW-DF2": {"lattice_longer_by_percent": 0.1, "bond_from_its_Cl_to_Ti_ang": 2.7}, "vdW-DF2": {"lattice_longer_by_percent": 2.5, "bond_from_its_Cl_to_Ti_ang": 2.8}}, "orbital_levels_from_the_vacuum_eV": {"about": "An empty level within 1.2 eV of the vacuum is left out.", "r²SCAN+rVV10": {"free_adsorbate": {"highest_filled": -6.08, "lowest_empty": -2.2}}}, "notes_on_the_results": {"doubts": ["In r²SCAN+rVV10, the DFT code gave the warning density_in_vacuum for the slab with the adsorbate.", "In rev-vdW-DF2, the DFT code gave the warning density_in_vacuum for the slab with the adsorbate."]}, "runs_below": "They are those on the slab with its adsorbate, and any that ran out of memory. The references' had like inputs, and are left out with their warnings. The first steps were stopped after six on purpose, which the DFT code can call a failure.", "run_times": ["relaxations with a learned potential, and not DFT (127 atoms): 39 s on one shared H100.", "search for poses with the learned potential PET-MAD-S 1.6.0 and D3, 2 runs (127 atoms): 1,114 to 1,237 s each on 16 vCPUs (AMD EPYC, Intel Xeon).", "r²SCAN+rVV10 first steps from several poses in the DFT code, 4 runs (127 atoms): 886 to 1,182 s each on 8 vCPUs (AMD EPYC).", "r²SCAN+rVV10 relaxation, 5 runs (127 atoms): 112 to 810 s each on 8 vCPUs (AMD EPYC).", "r²SCAN+rVV10 single point, 3 runs (127 atoms): 333 to 624 s each on 16 vCPUs (AMD EPYC).", "run in the DFT code that needed more memory: 362 s on 8 vCPUs (AMD EPYC).", "rev-vdW-DF2 relaxation (127 atoms): 657 s on 8 vCPUs (AMD EPYC).", "rev-vdW-DF2 single point (127 atoms): 124 s on 16 vCPUs (AMD EPYC).", "vdW-DF2 relaxation (127 atoms): 1,159 s on 8 vCPUs (AMD EPYC).", "vdW-DF2 single point (127 atoms): 215 s on 16 vCPUs (AMD EPYC)."]}